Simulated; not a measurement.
{"formula": "TmCo2Si2", "space_group": "I4/mmm", "property": "Bader charges", "method": {"name": "r²SCAN, with Bader's analysis of the density", "program": "our DFT code", "known_error": "In our tests on ten compounds of lanthanides with 4f in the core, our DFT code's charge on the lanthanide was 0.03 to 0.08 e higher than VASP's, and no other element's differed by more."}, "notes": ["A Bader charge is not an oxidation state: in a salt it's usually smaller, and in an alloy it also counts how the atoms share the space.", "Our own script averages the atoms' charges, and gives any maximum of the density on a bond between two like atoms of a non-metal or metalloid to those atoms.", "Electrons between the atoms, as in an electride, count as an atom's unless the density has a maximum there.", "The remaining notes are on the crystal's structure and ground state.", "Tm is calculated as trivalent, with its 4f electrons held in the core, so their moment and levels are left out. Its PAW file is pslibrary's, regenerated with an added f projector that was set by agreement with VASP."], "values": {"mean_charges_e": {"Tm": 1.66, "Co": -0.67, "Si": -0.16}, "mean_basin_volumes_Å3": {"Tm": 14.1, "Co": 13.6, "Si": 14.5}}, "structure": {"cell": {"a": 3.82, "c": 9.63}, "sites": [["Tm", "2a", 0, 0, 0], ["Co", "4d", 0, 0.5, 0.25], ["Si", "4e", 0, 0, 0.3723]], "relaxed_in": "r²SCAN", "starting_structure": "a calculated one from the Materials Project"}, "ground_state": {"method": "r²SCAN", "program": "our DFT code", "energy_above_hull_meV_per_atom": 0, "magnetic_order_without_4f_moments": "none"}, "run_times": {"this_property": ["Our DFT code, r²SCAN single point with Bader charges (5 atoms, 1,600 k-points): 19 s on 4 vCPUs (AMD EPYC)."]}}